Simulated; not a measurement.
{"molecule": "Zr(MeCp)2Me", "what": "The cross section and rate for the ionisation of methylbis(methylcyclopentadienyl)zirconium by electrons, with its polarisability, in the gas", "formula": "C13H17Zr", "ligands": {"MeCp": "methylcyclopentadienyl", "Me": "methyl"}, "about": "Each species is calculated as one molecule in vacuum, in its lowest form found. Molecules are chosen to fill series, and some have never been made.", "series": ["The ions of ZrMeX2, in the gas", "The ions of Zr(MeCp)ₙMe, in the gas"], "method": {"structure": "The lowest form found of the neutral, a doublet, from starts that the learned potential OrbMol-v2 proposed. It was relaxed in ωB97X-D3(BJ), in PySCF.", "cross_section": "The binary-encounter-Bethe (BEB) model of Kim and Rudd (Phys. Rev. A 50, 3954), a formula with no fitted constant, on the binding and kinetic energies of Hartree–Fock orbitals from PySCF 2.15.1. Those are in def2-TZVP. The level with the largest share (99%) of the orbital that ωB97X-D3(BJ)'s ion lacks is moved to ωB97M-V's vertical ionisation energy, as is any that lies above that, and the others keep Hartree–Fock's energies, which are often too deep. The rates depend strongly on those levels, so they're rougher than the peak. It's the total over all the ions that a collision gives, but leaves out excitation followed by autoionisation. Orbitals of like energies are listed together. Atoms beyond Ne have that basis uncontracted, and SBKJC core potentials, after Huo and Kim (Chem. Phys. Lett. 319, 576). Ionisation from those cores is left out.", "on_G₀W₀'s_levels": "The same sum, on ωB97X-D3(BJ)'s orbitals in that basis, with their binding energies from PySCF's G₀W₀ (density-fitted, by analytic continuation), and with no level moved. Each estimates a band of the photoelectron spectrum, without spin–orbit coupling, though beyond about 20 eV a real band often breaks up into satellites. Levels that DFT puts deeper than 40 eV only keep DFT's energies, and are marked so. A level's make-up is Löwdin's, in the free atoms' orbitals. Each spin has levels of its own, which only roughly stand for the ion's multiplets.", "dipole_and_polarisability": "ωB97M-V without its VV10 term, in PySCF, with all electrons in x2c-TZVPPall and diffuse functions. The polarisability is the electronic part alone, from the dipole in small static fields."}, "checks_against_measurements": ["On 1 measured peak cross section of a transition metal's compound, BEB on Hartree–Fock's levels is off by 0.30 Å² (2.0%), but that is too few to judge. BEB on G₀W₀'s levels is off by 9.7%.", "The rates, and the cross sections away from the peak, aren't checked.", "On 23 measured first photoelectron bands of transition metals' compounds (mostly closed shells), G₀W₀ is off by a mean of 0.25 eV (2.6%) and at most 0.7 eV, which passes the limit of 5% that was set beforehand. Their deeper levels aren't checked.", "On 16 measured polarisabilities (of hydrides, halides, three metallocenes and OsO4), ωB97M-V is off by a mean of 0.31 Å³ (3.6%), which passes the limit of 6% that was set beforehand, as do its trends. It had no case like this one, so this counts as unchecked."], "vertical_ionisation_energy_eV": {"ωB97M-V": 5.57, "PBE0-D3(BJ)": 5.55, "r²SCAN-D4": 5.6, "B2GP-PLYP-D3(BJ)": 5.52}, "Hartree–Fock_orbitals_[binding_eV,kinetic_eV,electrons]": [[6.7, 31.7, 1, "moved to the ionisation energy"], [8.6, 31.0, 2], [8.9, 29.5, 3], [9.0, 30.0, 1], [9.3, 29.9, 2], [9.6, 30.1, 2], [13.4, 27.7, 6], [13.6, 33.6, 4], [14.1, 38.2, 4], [14.3, 26.2, 2], [14.8, 35.1, 5], [15.0, 33.9, 3], [15.7, 28.3, 4], [15.9, 24.8, 4], [18.5, 30.9, 4], [19.7, 33.0, 4], [20.3, 35.0, 4], [23.5, 32.4, 2], [24.5, 39.1, 4], [26.2, 41.0, 4], [27.7, 38.1, 4], [31.8, 39.2, 4], [38.7, 41.4, 1], [39.9, 39.7, 3], [40.7, 39.6, 2], [67.1, 27.5, 2], [305.5, 435.9, 26]], "BEB_cross_section_Å²": {"8 eV": 0.641, "10 eV": 1.91, "12 eV": 4.02, "15 eV": 7.31, "20 eV": 14.5, "30 eV": 25.0, "50 eV": 33.4, "70 eV": 35.1, "100 eV": 33.9, "200 eV": 26.6, "500 eV": 15.5, "1000 eV": 9.36}, "its_peak": {"eV": 72, "Å²": 35.1}, "BEB_rate_coefficient_for_Maxwellian_electrons_m³_per_s": {"kT = 2 eV": {"value": 2.6e-15, "with_the_methods'_highest_and_lowest_ionisation_energies": [2.5e-15, 2.6e-15]}, "kT = 3 eV": {"value": 1.3e-14, "with_the_methods'_highest_and_lowest_ionisation_energies": [1.3e-14, 1.3e-14]}, "kT = 5 eV": {"value": 6.1e-14, "with_the_methods'_highest_and_lowest_ionisation_energies": [6.1e-14, 6.2e-14]}, "kT = 10 eV": {"value": 2.7e-13, "with_the_methods'_highest_and_lowest_ionisation_energies": [2.7e-13, 2.7e-13]}}, "on_G₀W₀'s_levels": {"G₀W₀_levels_[binding_eV,kinetic_eV,electrons,make-up]": [[5.6, 31.6, 1, "75% Zr 4d"], [8.4, 32.0, 4, "82% C 2p"], [8.6, 31.2, 2, "90% C 2p"], [8.9, 32.1, 2, "74% C 2p"], [9.1, 31.0, 2, "80% C 2p"], [12.4, 31.1, 10, "69% C 2p, 27% H 1s"], [12.7, 38.4, 4, "86% C 2p"], [13.2, 27.7, 2, "74% C 2p, 20% H 1s"], [13.3, 35.9, 4, "75% C 2p, 22% H 1s"], [13.6, 34.5, 4, "70% C 2p, 27% H 1s"], [14.5, 25.1, 4, "74% C 2p"], [14.5, 29.1, 4, "62% C 2p, 32% H 1s"], [16.6, 32.8, 4, "62% C 2p, 22% H 1s"], [17.6, 32.4, 4, "53% C 2p, 24% H 1s"], [18.0, 35.6, 4, "51% C 2p, 23% C 2s"], [20.4, 33.2, 2, "50% C 2s, 41% H 1s"], [21.3, 40.0, 4, "46% C 2s, 29% C 2p"], [22.3, 41.7, 4, "54% C 2s, 30% C 2p"], [23.8, 38.8, 4, "56% C 2s, 24% C 2p"], [26.7, 39.7, 4, "63% C 2s, 22% C 2p"], [34.8, 40.1, 3, "95% Zr 4p"], [35.3, 39.9, 3, "95% Zr 4p"], [59.3, 27.7, 2, "95% Zr 4s", "DFT's"], [279.5, 435.4, 26, "99% C 1s", "DFT's"]], "BEB_cross_section_Å²": {"8 eV": 0.649, "10 eV": 2.36, "12 eV": 4.57, "15 eV": 9.23, "20 eV": 17.8, "30 eV": 29.7, "50 eV": 38.7, "70 eV": 40.1, "100 eV": 38.5, "200 eV": 29.9, "500 eV": 17.3, "1000 eV": 10.4}, "its_peak": {"eV": 68, "Å²": 40.1}, "BEB_rate_coefficient_for_Maxwellian_electrons_m³_per_s": {"kT = 2 eV": 3e-15, "kT = 3 eV": 1.5e-14, "kT = 5 eV": 7.4e-14, "kT = 10 eV": 3.2e-13}, "agreement": "Its first level, at 5.56 eV, is within 1% of ωB97M-V's vertical ionisation energy. Its peak is 14% above that on Hartree–Fock's levels, and its rate at kT = 3 eV is 20% above theirs."}, "in_ωB97M-V": {"dipole_moment_D": 1.26, "mean_polarisability_Å³": 27.0}, "atoms_in_ωB97X-D3(BJ)_Å": "Zr 0.000 0.000 0.000; C -0.747 -1.202 -2.051; C -1.743 -1.476 -1.075; C -3.188 -1.070 -1.144; C -1.125 -2.215 -0.036; C 0.247 -2.422 -0.368; C 0.472 -1.798 -1.624; H -0.907 -0.655 -2.982; H -3.614 -0.941 -0.139; H -3.780 -1.840 -1.666; H -3.310 -0.123 -1.691; H -1.621 -2.551 0.875; H 0.972 -2.996 0.208; H 1.416 -1.781 -2.167; C 0.728 2.384 0.265; C 1.585 1.622 1.093; C 1.694 1.716 2.590; C 2.341 0.759 0.249; C 1.956 1.013 -1.097; C 0.943 2.011 -1.091; H -0.002 3.114 0.618; H 2.466 2.449 2.876; H 1.972 0.747 3.031; H 0.742 2.035 3.038; H 3.118 0.068 0.580; H 2.370 0.532 -1.982; H 0.455 2.443 -1.964; C -1.423 0.416 1.732; H -1.527 1.470 2.044; H -2.435 -0.014 1.655; H -0.929 -0.111 2.579", "run_times": ["ωB97X-D3(BJ) relaxations of a neutral species, with its vibrations, and its single points in four functionals and with spin–orbit coupling, and its ions at that structure, its Hartree–Fock orbitals and its dipole in small fields, in PySCF (31 atoms): 5,998 s on 16 vCPUs (AMD EPYC).", "ωB97X-D3(BJ) single points of a neutral and its cation, with the neutral's Hartree–Fock orbitals and G0W0 levels, in PySCF (31 atoms): 1,259 s on 32 vCPUs (Intel Xeon)."]}